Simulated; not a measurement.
{"material": "amorphous In₈₉Sn₆Ga₅ oxide", "family": "amorphous oxide semiconductors", "design": {"base": "In", "second": "Sn", "second_percent": 6, "third": "Ga", "third_percent": 5, "fourth": null, "fourth_percent": 0}, "nominal_atomic_percent": {"Ga": 1.98, "In": 35.18, "O": 60.47, "Sn": 2.37}, "method": "One cell of this glass, which learned potentials quenched from the melt and DFT then relaxed. One cell's values scatter about the glass's. Springs kept the hot anions from pairing. So fast a quench leaves more disorder than a real glass has, and the composition may really crystallise or unmix. VASP then calculated the cells in r²SCAN+rVV10 at one k-point, without spin. A cell counts as relaxed if no force is over 0.15 eV/Å. A learned potential proposes how the ions follow a strain or a field, and directions in which it slides are pinned. That can leave one cell's modulus a fifth too high. The moduli are Voigt's averages, an upper bound. Neighbours are counted within 1.32 times the cation's usual distance to its three nearest anions, and their means are over the cations. The mean bond length averages each kind of bond's median. The formation energy is from the elements' crystals and molecules, whose runs had their own cutoff and k-meshes, with no correction. The electrons' responses are plain r²SCAN's. ε∞ is from our DFT code, by perturbation theory on a 3×3×3 mesh, with the cells as VASP had relaxed them. The ions' part of κ is VASP's, with Born charges from a finite field at one k-point. The spectrum is VASP's, of independent electrons on a 3×3×3 mesh, with the empty bands raised by HSE06's shift. Tauc's line is fitted where α is 30,000 to 200,000 per cm, and no gap is given where it ends well below the cells' lowest transitions. The index is at 633 nm, from our DFT code's ε∞, with that spectrum's dispersion.", "check_against_measurements": {"summary": "Against measurements on dense films and bulk glasses of oxides and oxynitrides, this method's mean error, and its root-mean-square error in a change, were: density 1% low and 5% (45 cases); Young's modulus 18% low and 21% (29 cases); index 1% high and 3% (34 cases); dielectric constant κ 3% low and 37% (76 cases); Tauc gap 13% low and 23% (31 cases, and 1 with no value). Over amorphous materials of all sorts, they were 1% high and 2% for 50 bond lengths, and 1% high and 13% for 53 coordination numbers. No formation energy or thermal conductivity was compared. Those cases had ε∞ from VASP's finite field at one k-point, so the index and κ with our DFT code's ε∞ haven't been compared with measurements.", "properties": {"density": {"bar": "met", "least_change_taken_as_resolved": "12%"}, "Young's modulus": {"bar": "missed, with an error in a change of 21% (23% among films), against a bar of 11% and 64% for predicting no change", "least_change_taken_as_resolved": "26%"}, "refractive index": {"bar": "missed, with an error in a change of 4.1% among films, against a bar of 3.5% and 19% for predicting no change", "least_change_taken_as_resolved": "7%"}, "dielectric constant κ": {"bar": "missed, with an error in a change of 37% (45% among films), against a bar of 15% and 90% for predicting no change", "least_change_taken_as_resolved": "57%"}, "mean bond length": {"bar": "missed, with an error in a change of 2.7% among films, against a bar of 2% and 22% for predicting no change", "least_change_taken_as_resolved": "4%"}, "mean coordination number": {"bar": "missed, with an error in a change of 13% (15% among films), against a bar of 10% and 69% for predicting no change", "least_change_taken_as_resolved": "17%"}}}, "atoms_in_the_cell": {"Ga": 2, "In": 36, "O": 61, "Sn": 2}, "density_g_per_cm3": 6.987, "youngs_modulus_gpa": 122.287, "mean_coordination": 5.7, "mean_bond_length_angstrom": 2.153, "formation_energy_ev_per_atom": -1.8, "static_dielectric_constant": 16.697, "refractive_index": 2.231, "bulk_modulus_gpa": 113.109, "shear_modulus_gpa": 46.328, "electronic_dielectric_constant": 4.61, "hse06_gap_between_levels_at_gamma_ev": 2.027, "failures": [], "structure_from_the_learned_potential": {"cubic_cell_side_angstrom": 10.955, "positions_angstrom": {"Ga": [[3.375, 2.354, 6.546], [6.82, 9.666, 7.579]], "In": [[0.847, 3.837, 2.179], [6.555, 7.37, 2.276], [8.672, 8.474, 5.192], [10.459, 9.825, 8.907], [10.14, 8.975, 0.855], [9.682, 0.265, 6.103], [3.196, 3.52, 10.696], [6.254, 3.943, 2.362], [0.581, 2.419, 8.967], [5.788, 3.802, 8.552], [5.527, 6.792, 9.62], [9.038, 3.307, 3.932], [6.925, 10.889, 3.433], [8.465, 6.829, 9.075], [5.672, 1.451, 0.52], [0.137, 7.42, 6.811], [3.491, 6.684, 1.377], [3.737, 5.458, 4.284], [0.608, 5.888, 10.409], [7.015, 9.512, 10.914], [2.721, 5.607, 7.946], [6.271, 2.418, 5.341], [9.101, 4.286, 7.464], [1.225, 8.416, 3.719], [0.273, 0.832, 3.397], [9.057, 1.236, 0.976], [9.665, 6.283, 2.941], [1.051, 4.256, 5.517], [4.542, 8.283, 6.309], [8.294, 1.206, 9.002], [2.072, 10.708, 6.229], [3.999, 9.989, 3.274], [7.002, 6.078, 5.911], [8.691, 4.314, 0.136], [3.608, 2.217, 3.279], [4.403, 0.505, 8.747]], "O": [[6.325, 0.246, 9.737], [5.247, 7.861, 0.496], [4.127, 0.35, 1.508], [10.27, 1.91, 4.969], [7.334, 2.789, 0.71], [9.712, 5.123, 9.374], [5.176, 2.309, 7.06], [0.501, 10.316, 4.908], [1.397, 9.37, 7.744], [7.16, 0.166, 1.396], [3.862, 7.561, 8.29], [8.934, 10.55, 10.293], [2.88, 7.154, 3.295], [1.926, 1.763, 10.509], [10.137, 2.497, 2.287], [5.037, 3.672, 4.182], [2.293, 3.999, 3.784], [3.026, 4.103, 6.511], [5.819, 9.056, 3.313], [10.251, 10.756, 1.891], [4.555, 3.031, 1.488], [1.714, 6.226, 6.068], [8.118, 8.325, 1.305], [0.02, 3.526, 7.158], [5.017, 10.082, 7.312], [5.161, 5.811, 2.455], [7.847, 6.906, 4.037], [9.081, 6.397, 6.979], [4.933, 6.374, 5.652], [7.349, 2.108, 3.608], [8.162, 4.771, 2.421], [1.807, 1.713, 2.24], [1.658, 4.244, 9.341], [6.586, 5.7, 7.958], [4.714, 2.363, 9.752], [10.455, 5.135, 1.07], [9.72, 2.404, 10.258], [7.257, 5.868, 10.592], [3.442, 10.14, 10.078], [3.118, 9.248, 5.119], [0.913, 9.832, 10.584], [7.796, 4.044, 5.664], [2.603, 1.181, 7.76], [6.989, 8.459, 9.049], [10.531, 7.58, 4.757], [0.041, 7.637, 2.137], [2.227, 7.319, 10.883], [1.161, 6.929, 8.617], [7.77, 0.237, 7.19], [7.697, 3.078, 8.421], [5.085, 0.753, 4.141], [2.627, 1.511, 5.094], [10.014, 7.966, 9.927], [8.576, 10.378, 4.486], [10.627, 4.701, 3.971], [9.695, 9.122, 7.021], [10.395, 0.817, 8.062], [2.291, 4.881, 1.031], [6.807, 8.332, 6.264], [2.088, 9.897, 2.407], [4.284, 5.047, 9.439]], "Sn": [[2.252, 0.125, 0.684], [2.354, 8.592, 9.371]]}}, "structure_relaxed_by_dft": {"cubic_cell_side_angstrom": 10.925, "positions_angstrom": {"Ga": [[3.342, 2.376, 6.498], [6.751, 9.698, 7.563]], "In": [[0.844, 3.835, 2.17], [6.556, 7.302, 2.253], [8.623, 8.413, 5.221], [10.443, 9.811, 8.903], [10.136, 8.943, 0.88], [9.65, 0.248, 6.077], [3.189, 3.531, 10.677], [6.246, 3.89, 2.368], [0.608, 2.409, 8.917], [5.757, 3.799, 8.517], [5.519, 6.791, 9.587], [9.011, 3.291, 3.924], [6.916, 10.81, 3.415], [8.453, 6.834, 9.036], [5.655, 1.427, 0.5], [0.138, 7.427, 6.802], [3.496, 6.667, 1.368], [3.752, 5.418, 4.256], [0.592, 5.902, 10.379], [7.009, 9.473, 10.887], [2.725, 5.614, 7.931], [6.272, 2.323, 5.341], [9.085, 4.276, 7.437], [1.242, 8.367, 3.752], [0.292, 0.816, 3.399], [9.033, 1.242, 0.974], [9.631, 6.277, 2.926], [1.045, 4.309, 5.491], [4.524, 8.252, 6.276], [8.275, 1.215, 8.961], [2.074, 10.683, 6.216], [3.988, 9.911, 3.261], [6.964, 6.025, 5.888], [8.666, 4.301, 0.116], [3.612, 2.18, 3.262], [4.357, 0.546, 8.705]], "O": [[6.309, 0.236, 9.661], [5.244, 7.855, 0.497], [4.123, 0.334, 1.522], [10.232, 1.895, 4.955], [7.317, 2.766, 0.694], [9.689, 5.122, 9.332], [5.139, 2.293, 7.049], [0.488, 10.275, 4.924], [1.395, 9.362, 7.727], [7.132, 0.146, 1.383], [3.865, 7.555, 8.267], [8.906, 10.524, 10.26], [2.914, 7.147, 3.29], [1.935, 1.763, 10.474], [10.117, 2.494, 2.28], [5.04, 3.619, 4.197], [2.288, 3.981, 3.775], [3.024, 4.133, 6.481], [5.806, 8.98, 3.3], [10.216, 10.729, 1.894], [4.543, 3.005, 1.484], [1.729, 6.269, 6.033], [8.127, 8.292, 1.329], [0.04, 3.531, 7.122], [4.935, 10.084, 7.269], [5.15, 5.756, 2.435], [7.807, 6.859, 4.039], [9.047, 6.39, 6.937], [4.909, 6.335, 5.645], [7.339, 2.068, 3.577], [8.13, 4.759, 2.413], [1.801, 1.708, 2.22], [1.656, 4.249, 9.316], [6.563, 5.688, 7.935], [4.7, 2.372, 9.73], [10.42, 5.127, 1.062], [9.713, 2.402, 10.222], [7.246, 5.875, 10.574], [3.442, 10.137, 10.05], [3.084, 9.204, 5.102], [0.918, 9.813, 10.569], [7.768, 3.991, 5.66], [2.536, 1.232, 7.737], [6.969, 8.453, 9.016], [10.49, 7.559, 4.753], [0.082, 7.598, 2.143], [2.232, 7.315, 10.855], [1.163, 6.928, 8.591], [7.698, 0.308, 7.11], [7.676, 3.097, 8.433], [5.084, 0.701, 4.158], [2.616, 1.487, 5.057], [10.008, 7.932, 9.924], [8.562, 10.304, 4.47], [10.587, 4.703, 3.961], [9.634, 9.103, 7.044], [10.353, 0.823, 8.027], [2.289, 4.885, 1.044], [6.75, 8.328, 6.262], [2.058, 9.874, 2.418], [4.277, 5.051, 9.432]], "Sn": [[2.242, 0.134, 0.695], [2.365, 8.584, 9.347]]}}, "run_times": ["r²SCAN response to a field in our DFT code, 4 runs (99 to 101 atoms): 27 to 33 s each on one H100."]}